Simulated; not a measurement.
{"formula": "K2TiF6", "space_group": "P6_3mc", "property": "infrared spectrum", "method": {"name": "r²SCAN, from the harmonic vibrations at Γ and the Born charges", "program": "dft", "known_error": "In our tests of r²SCAN on 200 measured infrared and Raman lines of 41 crystals, half of the frequencies were within 1.6% and nine in ten within 7%, soft ones worst, but no intensity was compared with a measurement."}, "notes": ["By symmetry, the optical modes are 9E2, seen in Raman spectra alone; 6A1 + 8E1, seen in both Raman and infrared spectra; and 2A2 + 7B1 + 2B2, seen in neither.", "Only a few kinds of bond are examined in naming a mode's motion, so it may also stretch others.", "The lines are at their harmonic, transverse frequencies. Stability away from Γ wasn't calculated. Intensities are areas, averaged over directions and for a mole of the formula as it's written. A relative one has the largest as 100, and is null where symmetry forbids the line. Brackets give the direction of the field that is absorbed. Only the main shares of the kinetic energy are given.", "The remaining notes are on the crystal's structure and ground state.", "The gap of a halide in r²SCAN is typically 25 to 35% too narrow, by our tests."], "caution": "Some of these results are doubtful; see the notes after them.", "structure": {"cell": {"a": 5.784, "c": 9.248}, "sites": [["K", "2a", 0, 0, 0], ["K", "2b", "1/3", "2/3", 0.2263], ["Ti", "2b", "1/3", "2/3", 0.8389], ["F", "6c", 0.1758, 0.8242, 0.731], ["F", "6c", 0.4837, 0.5163, 0.9595]], "relaxed_in": "r²SCAN", "starting_structure": "a calculated one from the Materials Cloud three-dimensional crystals database, as copied in the data set Massive Atomic Diversity"}, "values": {"infrared_active_lines": 14, "strongest_line_cm-1": 564, "its_intensity_km_per_mol": 1405, "total_intensity_km_per_mol": 2669, "highest_polar_longitudinal_frequency_cm-1": 671, "lines": [{"frequency_cm-1": 29, "symmetry": "B2", "relative_intensity": null, "raman_active": false, "kinetic_energy": "F 100%", "motion": "turns TiF₆ groups"}, {"frequency_cm-1": 47, "symmetry": "E2", "relative_intensity": null, "raman_active": true, "kinetic_energy": "F 87%", "motion": "turns TiF₆ groups"}, {"frequency_cm-1": 63, "symmetry": "E2", "relative_intensity": null, "raman_active": true, "kinetic_energy": "F 68%, Ti 17%, K 15%"}, {"frequency_cm-1": 67, "symmetry": "A2", "relative_intensity": null, "raman_active": false, "kinetic_energy": "F 100%", "motion": "turns TiF₆ groups"}, {"frequency_cm-1": 71, "symmetry": "E1 (⊥ c)", "relative_intensity": 0, "raman_active": true, "kinetic_energy": "F 99%", "motion": "turns TiF₆ groups"}, {"frequency_cm-1": 97, "symmetry": "B1", "relative_intensity": null, "raman_active": false, "kinetic_energy": "K 47%, F 26%, Ti 26%"}, {"frequency_cm-1": 103, "symmetry": "E2", "relative_intensity": null, "raman_active": true, "kinetic_energy": "K 98%"}, {"frequency_cm-1": 107, "symmetry": "A1 (∥ c)", "relative_intensity": 5, "raman_active": true, "kinetic_energy": "K 83%"}, {"frequency_cm-1": 112, "symmetry": "E1 (⊥ c)", "relative_intensity": 13, "raman_active": true, "kinetic_energy": "K 80%, F 18%"}, {"frequency_cm-1": 114, "symmetry": "B1", "relative_intensity": null, "raman_active": false, "kinetic_energy": "K 51%, F 36%"}, {"frequency_cm-1": 119, "symmetry": "A1 (∥ c)", "relative_intensity": 4, "raman_active": true, "kinetic_energy": "K 84%"}, {"frequency_cm-1": 124, "symmetry": "E2", "relative_intensity": null, "raman_active": true, "kinetic_energy": "K 79%, F 19%"}, {"frequency_cm-1": 126, "symmetry": "E1 (⊥ c)", "relative_intensity": 8, "raman_active": true, "kinetic_energy": "K 84%"}, {"frequency_cm-1": 134, "symmetry": "B1", "relative_intensity": null, "raman_active": false, "kinetic_energy": "K 97%"}, {"frequency_cm-1": 154, "symmetry": "E1 (⊥ c)", "relative_intensity": 0, "raman_active": true, "kinetic_energy": "F 98%", "motion": "bends TiF₆ groups"}, {"frequency_cm-1": 157, "symmetry": "A2", "relative_intensity": null, "raman_active": false, "kinetic_energy": "F 100%", "motion": "bends TiF₆ groups"}, {"frequency_cm-1": 163, "symmetry": "E2", "relative_intensity": null, "raman_active": true, "kinetic_energy": "F 99%", "motion": "bends TiF₆ groups"}, {"frequency_cm-1": 167, "symmetry": "B2", "relative_intensity": null, "raman_active": false, "kinetic_energy": "F 100%", "motion": "bends TiF₆ groups"}, {"frequency_cm-1": 266, "symmetry": "A1 (∥ c)", "relative_intensity": 4, "raman_active": true, "kinetic_energy": "F 76%, Ti 23%", "motion": "bends TiF₆ groups"}, {"frequency_cm-1": 271, "symmetry": "B1", "relative_intensity": null, "raman_active": false, "kinetic_energy": "F 88%", "motion": "bends TiF₆ groups"}, {"frequency_cm-1": 278, "symmetry": "E2", "relative_intensity": null, "raman_active": true, "kinetic_energy": "F 90%", "motion": "bends TiF₆ groups"}, {"frequency_cm-1": 285, "symmetry": "E1 (⊥ c)", "relative_intensity": 6, "raman_active": true, "kinetic_energy": "F 82%, Ti 17%", "motion": "bends TiF₆ groups"}, {"frequency_cm-1": 293, "symmetry": "E1 (⊥ c)", "relative_intensity": 3, "raman_active": true, "kinetic_energy": "F 87%", "motion": "bends TiF₆ groups"}, {"frequency_cm-1": 297, "symmetry": "E2", "relative_intensity": null, "raman_active": true, "kinetic_energy": "F 80%, Ti 20%", "motion": "bends TiF₆ groups"}, {"frequency_cm-1": 298, "symmetry": "A1 (∥ c)", "relative_intensity": 2, "raman_active": true, "kinetic_energy": "F 92%", "motion": "bends TiF₆ groups"}, {"frequency_cm-1": 313, "symmetry": "B1", "relative_intensity": null, "raman_active": false, "kinetic_energy": "F 91%", "motion": "bends TiF₆ groups"}, {"frequency_cm-1": 475, "symmetry": "E2", "relative_intensity": null, "raman_active": true, "kinetic_energy": "F 100%", "motion": "stretches Ti–F antisymmetrically"}, {"frequency_cm-1": 483, "symmetry": "E1 (⊥ c)", "relative_intensity": 0, "raman_active": true, "kinetic_energy": "F 100%", "motion": "stretches Ti–F antisymmetrically"}, {"frequency_cm-1": 564, "symmetry": "E1 (⊥ c)", "relative_intensity": 100, "raman_active": true, "kinetic_energy": "F 55%, Ti 45%", "motion": "stretches Ti–F antisymmetrically"}, {"frequency_cm-1": 568, "symmetry": "A1 (∥ c)", "relative_intensity": 44, "raman_active": true, "kinetic_energy": "F 60%, Ti 40%", "motion": "stretches Ti–F antisymmetrically"}, {"frequency_cm-1": 581, "symmetry": "E2", "relative_intensity": null, "raman_active": true, "kinetic_energy": "F 55%, Ti 45%", "motion": "stretches Ti–F antisymmetrically"}, {"frequency_cm-1": 605, "symmetry": "B1", "relative_intensity": null, "raman_active": false, "kinetic_energy": "F 100%", "motion": "stretches Ti–F symmetrically"}, {"frequency_cm-1": 606, "symmetry": "A1 (∥ c)", "relative_intensity": 0, "raman_active": true, "kinetic_energy": "F 99%", "motion": "stretches Ti–F symmetrically"}, {"frequency_cm-1": 661, "symmetry": "B1", "relative_intensity": null, "raman_active": false, "kinetic_energy": "F 55%, Ti 44%", "motion": "stretches Ti–F antisymmetrically"}]}, "ground_state": {"method": "r²SCAN", "program": "dft", "energy_above_hull_meV_per_atom": 11, "magnetic_order": "none"}, "notes_on_the_results": {"notes": ["The Born charges, as means over directions and each element's atoms, are 1.21 for K, 4.19 for Ti and −1.10 for F. A line's dipole needn't follow from the mean Born charges, since their principal values run from −1.93 to −0.66 for F.", "The lowest vibration at Γ, at 29 cm⁻¹, is too near zero to tell whether the crystal would distort.", "The remaining notes are on the crystal's structure and ground state.", "The crystal lies 11 meV per atom above another structure of this formula, a measured one (COD 2310962) in space group P-3m1."]}, "run_times": {"this_property": ["r²SCAN DFPT Γ-point phonons, permittivity and Born charges with their ground state (18 atoms, 48 k-points, further k-points of its own for the field's response): 2.0 min on 4 vCPUs (Intel Xeon 6975P-C)."]}}